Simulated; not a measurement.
{"title": "Ligand's removal by a reducing agent's fragment, on bare W(110): first SiMe₃Cl dissociates at its bond to Cl; and in this step the two parts join again and leave", "sort": "ligand's removal by a reducing agent's fragment", "process": "Steps of this sort occur in the reducing step of a metal's deposition. These molecules and this surface are one of many combinations that were calculated for comparison, and need not be a working process.", "equation": "Cl* + SiMe₃* → SiMe₃Cl", "notation": "A star marks what is bound to the surface. Me is methyl.", "surface": "bare W(110), carrying the product of SiMe₃Cl → SiMe₃* + Cl*. Its Si atom is bonded to three W of the face's own", "molecules": ["SiMe₃Cl, chlorotrimethylsilane"], "series": [{"series": "on several surfaces: first SiMe₃Cl dissociates at its bond to Cl; and in this step the two parts join again and leave", "what_changes": "the surface", "here": "bare W(110)"}, {"series": "on bare W(110): first SiMe₃L dissociates at its bond to L; and in this step the two parts join again and leave", "what_changes": "the ligand L", "here": "Cl"}, {"series": "on bare W(110): first a precursor of Si dissociates at its bond to Cl; and in this step the two parts join again and leave", "what_changes": "the rest of the precursor", "here": "SiMe₃Cl"}], "method": {"slab": "The slab was cut from the bulk crystal, with 4 atomic layers. The lowest 2 are held at the bulk's places. The cell has r²SCAN+rVV10's own lattice constants. For this record DFT relaxed all but the 32 held atoms of the slab's 78 (W₆₄SiC₃H₉Cl), in a periodic cell of 10.95 by 10.95 Å at 109° (1.13 nm²) that is 25 Å high.", "dft": "Plane-wave PAW DFT in our DFT code, with a cutoff of 510 eV (around which the plane waves fade out), a 3×3 mesh of k-points centred on Γ, Gaussian smearing of 0.2 eV and a dipole correction. Each gas is one molecule in a box, at the same cutoff. Structures were converged on r²SCAN+rVV10's own forces, to 0.03 eV/Å unless a doubt says otherwise, by our optimiser, in which a learned potential only chooses the next point. Each energy is then a single point with a search for lower electronic states, magnetic ones included. The values in rev-vdW-DF2 and RPBE are such single points on r²SCAN+rVV10's structures, and not those methods' own minima or saddles. RPBE has no dispersion term, so can put a state that dispersion binds, as it does a large adsorbed molecule, far too high.", "search": "Paths were searched with the potential PET-MAD (PET-MAD-S 1.6, learned from r²SCAN without spin), with D3(BJ) added. From 1 choice of reacting atoms it relaxed 191 poses with the bonds half made, tried to climb from 6 of them to saddles, and drove the bonds from 20 other starts, and found 20 paths, repeats included. A second learned potential made 67 further searches for saddles. 4 of the lowest paths were then tried in DFT. The record gives one that runs downhill from the gas if there is one, and otherwise the lowest, preferring those without side reactions. Each saddle has a negative curvature in DFT, and was followed down on both sides. A lower path, or another reaction altogether, may exist.", "zero_point_terms": "They are harmonic, from the vibrations of 20 atoms at and around the reacting bonds, with all the others held. Each is for r²SCAN+rVV10's own states, and needn't suit a method whose value is between others.", "warnings": "The optimiser's points go through the program's interface for dynamics, which can warn of a trajectory's energy whenever the search jumps to an unrelated structure. A real change of electronic state at a given structure shows against its single point, and is then listed as a doubt."}, "known_errors": ["This sort of step hasn't been checked against measurements. Where 17 of our saddles' energies from the gas were set against experiments, mostly for small molecules on silicon and metals, r²SCAN+rVV10 was off by 0.38 eV on average (70% of their mean size), and too low in 16. On the same structures the error was 0.30 eV (55%) in rev-vdW-DF2, 0.28 eV (51%) in RPBE.", "In 97 random steps of this kind, searched with one potential, a second search with twice the tries found a path more than 0.1 eV lower, or one with no barrier, in 16, where barriers averaged 0.9 eV. Three slower ones hadn't ended, and neither search can find a mechanism that wasn't among its routes.", "On our structures, mostly of non-metals, VASP's single points repeated 133 of r²SCAN+rVV10's barriers to 0.008 eV on average (1% of their mean size), and 159 reaction energies to 0.012 eV (1%). A finer k-mesh moved such values by under 0.01 eV on average (under 1%), and by 0.17 eV at most.", "Energies are electronic ones, extrapolated to no smearing, with no zero-point, thermal or entropy terms and no spin–orbit coupling. They hold for this slab and coverage, and the slab's size wasn't varied for this case."], "doubts": ["Some of these results are doubtful; see the notes after them."], "reacting_bonds": {"site_and_mechanism": "from neighbouring sites", "bonds_to_form": ["Si65–Cl78"], "bonds_free_to_break_or_stay": ["Si65–W51", "Si65–W62", "Si65–W63", "Cl78–W52", "Cl78–W53", "Cl78–W56", "C66–W62", "C74–W51"]}, "outcome": "One saddle was found on the path. The path's largest rise is from the surface before the step to the products apart.", "values": [{"quantity": "barrier", "definition": "The energy of the saddle less that of the surface before the step. The path itself starts 0.59 eV above the latter, and no barrier between those two was calculated.", "eV": {"r²SCAN+rVV10": 2.28, "rev-vdW-DF2": 1.99, "RPBE": 1.65}, "agreement": "The slab's 2 methods with dispersion span 0.29 eV, or 13% of r²SCAN+rVV10's value.", "zero_point_term_to_add_eV": {"r²SCAN+rVV10": 0.01}}, {"quantity": "reverse barrier", "definition": "The energy of the saddle less that of the path's end.", "eV": {"r²SCAN+rVV10": 0.37, "rev-vdW-DF2": 0.36, "RPBE": 0.58}, "agreement": "The slab's 2 methods with dispersion span 0.01 eV, or 3% of r²SCAN+rVV10's value.", "zero_point_term_to_add_eV": {"r²SCAN+rVV10": -0.02}}, {"quantity": "largest rise", "definition": "Each method's own largest rise from one state to a later one, between the reactants and the products, among the states that it calculated. In r²SCAN+rVV10 it's from the surface before the step to the products apart.", "eV": {"r²SCAN+rVV10": 2.62, "rev-vdW-DF2": 2.19, "RPBE": 1.65}, "agreement": "The slab's 2 methods with dispersion span 0.43 eV, or 16% of r²SCAN+rVV10's value.", "zero_point_term_to_add_eV": {"r²SCAN+rVV10": 0.03}}, {"quantity": "reaction energy", "definition": "The energy of the products apart less that of the surface before the step. It's negative where the step releases energy. The surface after was relaxed from this path's end, and may not be in its lowest form.", "eV": {"r²SCAN+rVV10": 2.62, "rev-vdW-DF2": 2.19, "RPBE": 0.65}, "agreement": "The slab's 2 methods with dispersion agree on the sign, and span 0.43 eV, or 16% of r²SCAN+rVV10's value. RPBE, without dispersion, has the same sign as r²SCAN+rVV10.", "zero_point_term_to_add_eV": {"r²SCAN+rVV10": 0.03}}, {"quantity": "reaction energy before anything leaves", "definition": "The energy of the path's end less that of the surface before the step.", "eV": {"r²SCAN+rVV10": 1.91, "rev-vdW-DF2": 1.63, "RPBE": 1.07}, "agreement": "The slab's 2 methods with dispersion agree on the sign, and span 0.28 eV, or 15% of r²SCAN+rVV10's value. RPBE, without dispersion, has the same sign as r²SCAN+rVV10.", "zero_point_term_to_add_eV": {"r²SCAN+rVV10": 0.03}}, {"quantity": "desorption energy of what leaves", "definition": "The energy of the products apart less that of the path's end. It includes the surface's relaxation afterwards, and no barrier to it was searched for.", "eV": {"r²SCAN+rVV10": 0.71, "rev-vdW-DF2": 0.56, "RPBE": -0.42}, "agreement": "The slab's 2 methods with dispersion agree on the sign, and span 0.15 eV, or 21% of r²SCAN+rVV10's value. RPBE, without dispersion, has the opposite sign to r²SCAN+rVV10.", "zero_point_term_to_add_eV": {"r²SCAN+rVV10": -0.01}}], "rate_constants": {"about": "log₁₀ of rates in s⁻¹ over one saddle at one site, by harmonic transition-state theory. Each takes its method's energies, and r²SCAN+rVV10's quantum vibrations of the atoms that the zero-point terms cover, with those under 50 cm⁻¹ raised to that. The spread is that of the methods with dispersion. It isn't the whole error, since tunnelling, other paths, anharmonic motion and the other atoms' entropy are left out. None is given where a barrier is too low for the theory, or from a molecule that the method binds by under 3kT. They haven't been checked against measurements, and aren't rates of growth or etching.", "tables": [{"of": "From the surface before the step over the saddle. The products lie above this saddle, so the whole step can be far slower.", "rates": [{"celsius": 100, "log10_per_second": {"r²SCAN+rVV10": -17.0, "rev-vdW-DF2": -13.2, "RPBE": -8.6}, "spread_in_decades": 3.8}, {"celsius": 200, "log10_per_second": {"r²SCAN+rVV10": -10.4, "rev-vdW-DF2": -7.3, "RPBE": -3.7}, "spread_in_decades": 3.1}, {"celsius": 300, "log10_per_second": {"r²SCAN+rVV10": -6.1, "rev-vdW-DF2": -3.6, "RPBE": -0.6}, "spread_in_decades": 2.5}, {"celsius": 400, "log10_per_second": {"r²SCAN+rVV10": -3.0, "rev-vdW-DF2": -0.9, "RPBE": 1.7}, "spread_in_decades": 2.1}]}, {"of": "Backwards from the path's end over the saddle. The molecule can desorb instead, so this doesn't rank gases by how readily they react.", "rates": [{"celsius": 100, "log10_per_second": {"r²SCAN+rVV10": 7.5, "rev-vdW-DF2": 7.5, "RPBE": null}, "spread_in_decades": 0.0}, {"celsius": 200, "log10_per_second": {"r²SCAN+rVV10": 8.5, "rev-vdW-DF2": 8.5, "RPBE": null}, "spread_in_decades": 0.0}, {"celsius": 300, "log10_per_second": {"r²SCAN+rVV10": 9.1, "rev-vdW-DF2": 9.2, "RPBE": null}, "spread_in_decades": 0.1}, {"celsius": 400, "log10_per_second": {"r²SCAN+rVV10": 9.6, "rev-vdW-DF2": 9.6, "RPBE": null}, "spread_in_decades": 0.0}]}]}, "notes": ["A separate search over sites and conformers found no product of this equation alone that lies more than 0.05 eV below this path's."], "states": {"about": "All of these are r²SCAN+rVV10's, unless a key names another method. An atom's number is its place in the cell, and a bonded neighbour is any atom within about 1.3 times the sum of the covalent radii, which at a saddle can be a mere contact. Energies count from the surface before the step, with any arriving gas far away. An imaginary wavenumber is from DFT's curvature along a direction that the optimiser's model gave, so its size is a lower limit. Where a molecule has no bound empty level, its LUMO is a state of its box. A d band's centre is taken from 10 eV below the Fermi level to 5 eV above. The dipole is the whole cell's, and is positive where its positive end is on top.", "in_order": [{"state": "the surface before the step", "is": "a minimum", "energy_eV": 0.0, "lengths_Å": {"Si65–Cl78": 4.79, "Si65–W51": 2.75, "Si65–W62": 2.75, "Si65–W63": 2.62, "Cl78–W52": 2.59, "Cl78–W53": 2.59, "Cl78–W56": 2.49, "C66–W62": 2.62, "C74–W51": 2.63}, "bonded_neighbours_Å": {"W51": "H77 2.13, C74 2.63, 10 W at 2.74 to 3.18, Si65 2.75", "W52": "Cl78 2.59, 10 W at 2.68 to 3.18", "W53": "Cl78 2.59, 10 W at 2.70 to 3.18", "W56": "Cl78 2.49, 10 W at 2.67 to 3.17", "W62": "H67 2.12, C66 2.62, 10 W at 2.74 to 3.19, Si65 2.75", "W63": "Si65 2.62, 10 W at 2.68 to 3.18", "Si65": "C70 1.90, C66 1.91, C74 1.91, W63 2.62, W62 2.75, W51 2.75", "C66": "H69 1.09, H68 1.09, H67 1.13, Si65 1.91, W62 2.62", "C74": "H76 1.09, H75 1.09, H77 1.13, Si65 1.91, W51 2.63", "Cl78": "W56 2.49, W53 2.59, W52 2.59"}, "bader_charges_e": {"W51": 0.13, "W52": 0.11, "W53": 0.09, "W56": 0.15, "W62": 0.13, "W63": 0.06, "Si65": 1.86, "C66": -0.8, "C74": -0.8, "Cl78": -0.65}, "work_function_eV": 4.07, "d_band_centres_from_the_fermi_level_eV": {"W51": -0.43, "W52": -0.34, "W53": -0.33, "W56": -0.31, "W62": -0.43, "W63": -0.44}, "dipole_e_Å": 0.63}, {"state": "the path's start", "is": "a minimum", "energy_eV": 0.59, "lengths_Å": {"Si65–Cl78": 3.13, "Si65–W51": 4.28, "Si65–W62": 5.71, "Si65–W63": 3.6, "Cl78–W52": 2.57, "Cl78–W53": 4.08, "Cl78–W56": 2.48, "C66–W62": 4.95, "C74–W51": 5.48}, "other_bonds_since_the_reactants": "W51–Cl78, W52–Si65, W64–Si65, W64–C70 and W64–H71 formed, and W51–H77 and W62–H67 parted"}, {"state": "the saddle", "is": "a saddle", "energy_eV": 2.28, "lengths_Å": {"Si65–Cl78": 2.41, "Si65–W51": 4.36, "Si65–W62": 5.58, "Si65–W63": 3.94, "Cl78–W52": 2.54, "Cl78–W53": 4.37, "Cl78–W56": 3.07, "C66–W62": 4.54, "C74–W51": 5.48}, "angles_deg": {"W51–Si65–Cl78": 30, "W62–Si65–Cl78": 62, "W63–Si65–Cl78": 69, "W52–Cl78–Si65": 93, "W53–Cl78–Si65": 108, "W56–Cl78–Si65": 146}, "imaginary_wavenumber_per_cm": 165, "bonded_neighbours_Å": {"W51": "Cl78 2.59, 10 W at 2.69 to 3.19", "W52": "Cl78 2.54, 10 W at 2.69 to 3.19", "W53": "10 W at 2.66 to 3.18", "W56": "10 W at 2.65 to 3.19", "W62": "10 W at 2.67 to 3.17", "W63": "10 W at 2.65 to 3.19", "Si65": "C66 1.86, C70 1.86, C74 1.87, Cl78 2.41", "C66": "H67 1.09, H69 1.09, H68 1.10, Si65 1.86", "C74": "H76 1.09, H77 1.09, H75 1.09, Si65 1.87", "Cl78": "Si65 2.41, W52 2.54, W51 2.59"}, "bader_charges_e": {"W51": 0.07, "W52": 0.07, "W53": -0.07, "W56": -0.03, "W62": -0.07, "W63": -0.05, "Si65": 2.69, "C66": -0.8, "C74": -0.75, "Cl78": -0.75}, "work_function_eV": 3.79, "dipole_e_Å": 0.8, "other_bonds_since_the_reactants": "W51–H77 and W62–H67 parted"}, {"state": "the path's end", "is": "a minimum", "energy_eV": 1.91, "lengths_Å": {"Si65–Cl78": 2.19, "Si65–W51": 4.52, "Si65–W62": 5.52, "Si65–W63": 4.3, "Cl78–W52": 2.69, "Cl78–W53": 4.55, "Cl78–W56": 3.44, "C66–W62": 4.38, "C74–W51": 5.75}, "bonded_neighbours_Å": {"W51": "10 W at 2.70 to 3.19, Cl78 2.86", "W52": "Cl78 2.69, 10 W at 2.71 to 3.19", "W53": "10 W at 2.67 to 3.18", "W56": "10 W at 2.63 to 3.19", "W62": "10 W at 2.67 to 3.17", "W63": "10 W at 2.63 to 3.19", "Si65": "C66 1.85, C70 1.85, C74 1.86, Cl78 2.19", "C66": "H67 1.09, H68 1.09, H69 1.10, Si65 1.85", "C74": "H76 1.09, H77 1.09, H75 1.09, Si65 1.86", "Cl78": "Si65 2.19, W52 2.69, W51 2.86"}, "bader_charges_e": {"W51": 0.02, "W52": 0.06, "W53": -0.07, "W56": -0.05, "W62": -0.07, "W63": -0.07, "Si65": 2.9, "C66": -0.81, "C74": -0.77, "Cl78": -0.8}, "work_function_eV": 3.6, "dipole_e_Å": 0.93, "other_bonds_since_the_reactants": "W51–Cl78 formed, and W51–H77 and W62–H67 parted"}, {"state": "the surface after the step", "is": "a minimum", "bonded_neighbours_Å": {"W51": "10 W at 2.68 to 3.16", "W52": "10 W at 2.68 to 3.16", "W53": "10 W at 2.68 to 3.16", "W56": "10 W at 2.68 to 3.16", "W62": "10 W at 2.68 to 3.16", "W63": "10 W at 2.68 to 3.16"}, "bader_charges_e": {"W51": -0.06, "W52": -0.06, "W53": -0.06, "W56": -0.06, "W62": -0.06, "W63": -0.06}, "work_function_eV": 4.99, "dipole_e_Å": 0.06}, {"state": "the leaving gas", "is": "a molecule of SiC₃H₉Cl", "lengths_Å": {"Si65–Cl78": 2.08}, "bonded_neighbours_Å": {"Si65": "C70 1.86, C74 1.86, C66 1.86, Cl78 2.08", "C66": "H67 1.09, H69 1.09, H68 1.09, Si65 1.86", "C74": "H77 1.09, H76 1.09, H75 1.09, Si65 1.86", "Cl78": "Si65 2.08"}, "bader_charges_e": {"Si65": 2.96, "C66": -0.75, "C74": -0.75, "Cl78": -0.81}, "homo_lumo_gap_eV": {"r²SCAN+rVV10": 7.08}}]}, "structures": {"about": "Positions in Å of the reacting groups and the atoms that hold them, with the vacuum along +z. The slab is periodic in its plane, so two bonded atoms may be printed a cell apart. The minima and saddles are r²SCAN+rVV10's.", "the path's start": "W51 5.48 -0.06 12.66; W52 4.51 2.59 12.76; W53 6.39 5.16 12.62; W56 7.31 2.60 12.65; W62 3.65 -2.57 12.63; W63 2.72 -0.01 12.64; W64 1.84 2.58 12.78; Si65 3.15 2.54 15.14; C66 3.25 0.93 16.12; H67 4.24 0.49 16.17; H68 2.91 1.12 17.14; H69 2.58 0.17 15.68; C70 1.29 2.99 15.27; H71 0.60 3.11 14.38; H72 0.78 2.23 15.87; H73 1.21 3.97 15.73; C74 3.99 3.91 16.13; H75 3.66 3.86 17.18; H76 5.07 3.84 16.11; H77 3.71 4.89 15.74; Cl78 6.06 1.57 14.54", "the saddle": "W51 5.50 -0.02 12.67; W52 4.53 2.61 12.69; W53 6.39 5.18 12.64; W56 7.33 2.60 12.62; W62 3.65 -2.59 12.64; W63 2.72 -0.02 12.62; W64 1.84 2.57 12.66; Si65 3.42 1.85 16.02; C66 2.93 0.07 16.25; H67 3.79 -0.60 16.29; H68 2.39 0.01 17.20; H69 2.25 -0.29 15.47; C70 1.94 2.98 15.90; H71 1.21 2.72 15.12; H72 1.42 2.86 16.86; H73 2.23 4.03 15.79; C74 4.46 2.51 17.42; H75 3.81 2.70 18.28; H76 5.25 1.82 17.72; H77 4.92 3.46 17.14; Cl78 5.45 1.48 14.77", "the path's end": "W51 5.49 -0.01 12.67; W52 4.54 2.59 12.68; W53 6.39 5.17 12.64; W56 7.33 2.60 12.61; W62 3.65 -2.59 12.64; W63 2.71 -0.02 12.61; W64 1.82 2.57 12.64; Si65 3.65 1.25 16.60; C66 3.06 -0.49 16.43; H67 3.89 -1.20 16.44; H68 2.39 -0.73 17.27; H69 2.50 -0.65 15.51; C70 2.35 2.54 16.34; H71 1.68 2.27 15.51; H72 1.73 2.62 17.24; H73 2.77 3.52 16.13; C74 4.65 1.54 18.14; H75 4.03 1.37 19.02; H76 5.50 0.87 18.19; H77 5.02 2.57 18.18; Cl78 5.19 1.52 15.07"}, "notes_on_the_results": {"doubts": ["The path's start lies 0.59 eV above the surface before the step. No path up to it was converged, so a higher saddle may lie there."]}, "run_times": ["search for the lowest product with the learned potential PET-MAD and D3(BJ), 2 runs (78 atoms): 60 to 227 s each on 16 vCPUs (AMD EPYC, Intel Xeon).", "first guesses at the step's saddles with the learned potential PET-MAD and D3(BJ), 2 runs (78 atoms): 300 to 440 s each on 16 vCPUs (AMD EPYC).", "relaxations with a learned potential, and not DFT, 2 runs (64 to 78 atoms): 4 to 17 s each on one shared H100.", "checks of the proposed structures with the learned potential PET-MAD and D3(BJ), 2 runs (78 atoms): 19 to 38 s each on 8 vCPUs (AMD EPYC).", "r²SCAN+rVV10 relaxation in our DFT code, with the learned potential PET-MAD choosing the steps, 9 runs (64 to 78 atoms): 88 to 224 s each on 16 vCPUs (AMD EPYC).", "r²SCAN+rVV10 single point in our DFT code, with a search for lower electronic states, 12 runs (64 to 78 atoms): 454 to 928 s each on 16 vCPUs (AMD EPYC).", "r²SCAN+rVV10 relaxation of a molecule in our DFT code, with the learned potential PET-MAD choosing the steps, 3 runs (14 atoms): 22 to 39 s each on 8 vCPUs (AMD EPYC).", "r²SCAN+rVV10 single point of a molecule in our DFT code, with a search for lower electronic states, 3 runs (14 atoms): 23 to 46 s each on 8 vCPUs (AMD EPYC).", "search for the step's paths with the learned potential PET-MAD and D3(BJ) (78 atoms): 2,463 s on 16 vCPUs (AMD EPYC).", "searches for saddles and their ends with a learned potential, and not DFT, 2 runs (78 atoms): 8 to 278 s each on one shared H100.", "r²SCAN+rVV10 search for saddles and their ends in our DFT code, with the learned potential PET-MAD choosing the steps (78 atoms): 27,419 s on 16 vCPUs (AMD EPYC).", "rev-vdW-DF2 single point of a molecule in our DFT code, with a search for lower electronic states (14 atoms): 22 s on 8 vCPUs (AMD EPYC).", "RPBE single point of a molecule in our DFT code, with a search for lower electronic states (14 atoms): 14 s on 8 vCPUs (AMD EPYC).", "rev-vdW-DF2 single point in our DFT code, with a search for lower electronic states (78 atoms): 344 s on 16 vCPUs (AMD EPYC).", "RPBE single point in our DFT code, with a search for lower electronic states (78 atoms): 305 s on 16 vCPUs (AMD EPYC).", "rev-vdW-DF2 single points on 3 structures in our DFT code, with a search for lower electronic states (78 atoms): 864 s on 16 vCPUs (AMD EPYC).", "RPBE single points on 3 structures in our DFT code, with a search for lower electronic states (78 atoms): 985 s on 16 vCPUs (AMD EPYC).", "r²SCAN+rVV10 force constants by finite differences in our DFT code, 4 runs (64 to 78 atoms): 1,011 to 3,362 s each on 16 vCPUs (AMD EPYC).", "r²SCAN+rVV10 force constants by finite differences in our DFT code (14 atoms): 337 s on 8 vCPUs (AMD EPYC)."]}